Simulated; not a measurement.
{"formula": "Nb3S5", "space_group": "P1", "property": "Bader charges", "method": {"name": "r²SCAN, with Bader's analysis of the density", "program": "our DFT code", "known_error": "In our tests on over 100 crystals, our DFT code's and VASP's mean charges of an element differed by 0.01 e in the median, and by about 0.3 e at most, in perchlorates, where our DFT code's match a calculation with all the electrons."}, "notes": ["Sites are numbered by element in the order of the structure's list, and are given only where an element's atoms differ by 0.05 e or more.", "A Bader charge is not an oxidation state: in a salt it's usually smaller, and in an alloy it also counts how the atoms share the space.", "Our own script averages the atoms' charges, and gives any maximum of the density on a bond between two like atoms of a non-metal or metalloid to those atoms.", "Electrons between the atoms, as in an electride, count as an atom's unless the density has a maximum there."], "caution": "The crystal's structure or ground state is in some doubt; see the notes after the results.", "structure": {"cell": {"a": 5.837, "b": 7.149, "c": 7.919, "alpha": 108, "beta": 97.22, "gamma": 105.68}, "sites": [["Nb", "1a", 0, 0, 0], ["Nb", "1a", 0.075, 0.3157, 0.7797], ["Nb", "1a", 0.198, 0.3944, 0.4002], ["Nb", "1a", 0.4053, 0.7923, 0.7971], ["Nb", "1a", 0.5998, 0.1948, 0.193], ["Nb", "1a", 0.8028, 0.5901, 0.5963], ["S", "1a", 0.0359, 0.6514, 0.9101], ["S", "1a", 0.1036, 0.9505, 0.6919], ["S", "1a", 0.2344, 0.0425, 0.2971], ["S", "1a", 0.3025, 0.3557, 0.0935], ["S", "1a", 0.4516, 0.4376, 0.7014], ["S", "1a", 0.5009, 0.7467, 0.495], ["S", "1a", 0.6345, 0.8435, 0.0995], ["S", "1a", 0.7029, 0.1535, 0.8903], ["S", "1a", 0.8197, 0.2239, 0.4875], ["S", "1a", 0.9032, 0.5509, 0.2964]], "relaxed_in": "r²SCAN", "starting_structure": "a calculated one from the Materials Project"}, "values": {"mean_charges_e": {"Nb": 1.61, "S": -0.96}, "charges_of_unlike_sites_e": {"Nb1": 1.59, "Nb2": 1.8, "Nb3": 1.57, "Nb4": 1.54, "Nb5": 1.6, "Nb6": 1.54, "S1": -1.03, "S2": -1.0, "S3": -0.89, "S4": -0.99, "S5": -1.05, "S6": -0.88, "S7": -0.89, "S8": -1.01, "S9": -1.02, "S10": -0.88}, "mean_basin_volumes_Å3": {"Nb": 13.0, "S": 21.6}}, "ground_state": {"method": "r²SCAN", "program": "our DFT code", "energy_above_hull_meV_per_atom": 0, "magnetic_order": "none"}, "notes_on_the_results": {"notes": ["The remaining notes are on the crystal's structure and ground state.", "The ground state's bands, in r²SCAN, touch or overlap only slightly, and that functional can close a real gap."]}, "run_times": {"this_property": ["Our DFT code, r²SCAN single point with Bader charges (16 atoms, 336 k-points): 25 s on 16 vCPUs (AMD EPYC)."]}}